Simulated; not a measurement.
{"formula": "Sr7Mn7O20", "space_group": "P2/m", "property": "band gap", "method": {"name": "HSE06, without phonons or spin–orbit coupling", "program": "dft", "known_error": "In our tests on 44 magnetic insulators of 3d metals, HSE06 missed the measured gap, mostly an edge of absorption, by 0.7 eV on average, and was usually too wide."}, "notes": ["The remaining notes are on the crystal's structure and ground state.", "r²SCAN+U can choose the wrong magnetic order, or give one to a crystal that really has none."], "structure": {"cell": {"a": 8.52, "b": 3.798, "c": 12.201, "beta": 98.78}, "sites": [["Sr", "1a", 0, 0, 0], ["Sr", "2m", 0.1449, 0, 0.7164], ["Sr", "2m", 0.2668, 0, 0.4222], ["Sr", "2m", 0.4263, 0, 0.1415], ["Mn", "1f", 0, 0.5, 0.5], ["Mn", "2n", 0.1405, 0.5, 0.2133], ["Mn", "2n", 0.2865, 0.5, 0.9291], ["Mn", "2n", 0.4289, 0.5, 0.6443], ["O", "1c", 0, 0, 0.5], ["O", "1e", 0.5, 0.5, 0], ["O", "2m", 0.1391, 0, 0.2157], ["O", "2m", 0.2854, 0, 0.9309], ["O", "2m", 0.4386, 0, 0.624], ["O", "2n", 0.0543, 0.5, 0.3543], ["O", "2n", 0.0703, 0.5, 0.862], ["O", "2n", 0.2202, 0.5, 0.0796], ["O", "2n", 0.2219, 0.5, 0.5595], ["O", "2n", 0.3513, 0.5, 0.2976], ["O", "2n", 0.355, 0.5, 0.7891]], "relaxed_in": "r²SCAN+U (U = 1.7 eV on Mn)", "starting_structure": "a calculated one from the Materials Project"}, "values": {"band_gap_eV": 1.82, "gap_type": null, "least_direct_gap_eV": null, "sizes_of_the_largest_moments_within_atomic_spheres_μB": {"Mn": 3.12}}, "ground_state": {"method": "r²SCAN+U", "program": "dft", "energy_above_hull_meV_per_atom": 23, "band_gap_eV": 0.87, "magnetic_order": "antiferromagnetic"}, "notes_on_the_results": {"notes": ["Whether the gap is direct is left open, since the calculated cell, of 68 atoms, is nearly 14 copies of a smaller one, whose bands it folds together."]}, "run_times": {"this_property": ["HSE06 single point with band energies (68 atoms, 6 k-points, bands at 7 k-points, spin-polarised): 2.3 min on 32 vCPUs (Intel Xeon)."]}}